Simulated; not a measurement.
{"formula": "La2O3", "space_group": "P-3m1", "property": "large polarons", "method": {"name": "r²SCAN, by Fröhlich's model and Feynman's solution of it, from the band masses, the Born charges and the vibrations at Γ", "program": "dft", "known_error": "In our tests on six simple semiconductors and halides, the electrons' coupling lay within 20% of the value that follows from measurements in five (listed by Devreese, arXiv:cond-mat/0004497) and was half of it in CuCl (whose measured phonon we took from memory), and holes, edges of d or f bands and compounds of Pb, Bi or Po weren't tested."}, "notes": ["Masses are in electron masses, at the polar phonons' energy from each band edge, and α is the Fröhlich coupling. The model leaves out short-range forces, which can trap a carrier whatever its α.", "Here k is in the reciprocal vectors of the cell that is given.", "The remaining notes are on the crystal's structure and ground state.", "The gap in r²SCAN is typically 20 to 30% too narrow, by our tests."], "caution": "The crystal's structure or ground state is in some doubt; see the notes after the results.", "values": {"electron_frohlich_coupling": 3.37, "electron_polaron_binding_meV": 218, "electron_polaron_mass_m_e": 3.5, "hole_frohlich_coupling": null, "hole_polaron_binding_meV": null, "hole_polaron_mass_m_e": null, "mean_longitudinal_polar_phonon_meV": 62}, "structure": {"cell": {"a": 3.935, "c": 6.126}, "sites": [["La", "2d", "1/3", "2/3", 0.2461], ["O", "1a", 0, 0, 0], ["O", "2d", "1/3", "2/3", 0.6461]], "relaxed_in": "r²SCAN", "starting_structure": "a calculated one from the Alexandria database"}, "ground_state": {"method": "r²SCAN", "program": "dft", "energy_above_hull_meV_per_atom": 0, "magnetic_order": "none"}, "notes_on_the_results": {"notes": ["ε∞ is 4.45 and ε₀ is 26.1, and 1/ε∞ − 1/ε₀, as a mean over directions, is 0.186. The longitudinal polar modes that screen most lie between 39 and 69 meV.", "Electrons, at K: the conductivity mass is 1.7, and α uses ⟨√m⟩² = 1.5. Summed over the polar modes, α is 3.37, and with a mean phonon of 62 meV the length √(ħ/2mω) is 6.5 Å. The polaron is bound by 218 meV, and its mass is 3.5. Another valley at M, 0.05 eV further from the gap, is left out.", "Holes, at L: the conductivity mass is 2.7, and α uses ⟨√m⟩² = 3.3. Summed over the polar modes, α is 4.99, and with a mean phonon of 62 meV the length √(ħ/2mω) is 4.3 Å. The polaron is bound by 333 meV, and its mass is 20. With the band's anisotropy, the coupling adds to the polaron's mass, to first order, as α = 7.68 would in a round band. By direction and band, the masses run from about 1.1 to 21 or more, so one mass stands for them only roughly. The polaron's mass is unsure, since at so strong a coupling it rises steeply with any error in α, and the carrier may trap itself. The conductivity mass and the polaron's mass are unsure, since they depend on how the band is interpolated and averaged between the calculated directions. None of these numbers for the holes counts as a value, since in some directions their band turns back short of the energy at which its mass is fitted, so that the fitted masses jump from one direction to the next, and since in r²SCAN another valley at a point near k = (0.25, 0.25, 0.5), or a flat stretch of the band, lies within 0.05 eV of their edge, and the model leaves that out.", "Each band within 0.12 eV of an edge is calculated out to 0.4 Å⁻¹ from it, and interpolated smoothly between the calculated directions. The conductivity mass is from the carriers' mean squared speed in those bands, by Boltzmann's weights. Their kT is set to two fifths of the phonons' energy, so that a parabolic band's current would be carried at that energy.", "For the coupling and the range of masses, a band is taken as a parabola in each direction, which understates α and the polaron's mass where it flattens further out. Where it doesn't reach the phonons' energy, the parabola is fitted where it comes nearest to that, and is rough. In the coupling, a split-off band counts by its Boltzmann factor at 300 K, or is left out if it's over 0.04 eV away and flat in some direction. A polaron's mass is the conductivity mass times the factor that Feynman's whole solution gives for the ellipsoid that best fits its band.", "The remaining notes are on the crystal's structure and ground state.", "The crystal's relaxation moved far from the starting structure.", "The crystal's relaxation began in space group C2/m with 15 atoms in the primitive cell, and ended within 0.03 Å of the higher symmetry of space group P-3m1."]}, "run_times": {"this_property": ["r²SCAN DFPT Γ-point phonons, permittivity and Born charges with their ground state (5 atoms, 144 k-points, further k-points of its own for the field's response): 18 s on 4 vCPUs (AMD EPYC).", "r²SCAN single point with band energies, 8 runs (5 atoms, 144 k-points): from 4 s (bands at 6 k-points) to 9 s (bands at 8 k-points) on 4 vCPUs, summing to 47 s.", "Together these used 4.3 vCPU-minutes."]}}